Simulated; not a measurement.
{"formula": "C12H9F6N4P", "space_group": "P2_1", "property": "Bader charges", "method": {"name": "r²SCAN+rVV10, with Bader's analysis of the density", "program": "our DFT code", "known_error": "In our tests on over 100 crystals, our DFT code's and VASP's mean charges of an element differed by 0.01 e in the median, and by about 0.3 e at most, in perchlorates, where our DFT code's match a calculation with all the electrons."}, "notes": ["Sites are numbered by element in the order of the structure's list, and are given only where an element's atoms differ by 0.05 e or more.", "A Bader charge is not an oxidation state: in a salt it's usually smaller, and in an alloy it also counts how the atoms share the space.", "Our own script averages the atoms' charges, and gives any maximum of the density on a bond between two like atoms of a non-metal or metalloid to those atoms.", "The remaining notes are on the crystal's structure and ground state.", "In a crystal of molecules, the gap in r²SCAN+rVV10 was typically 35 to 45% narrower than by G₀W₀ in our tests."], "caution": "The crystal's structure or ground state is in some doubt; see the notes after the results.", "structure": {"cell": {"a": 7.45, "b": 10.187, "c": 8.961, "beta": 92.28}, "sites": [["C", "2a", 0.0258, -0.0065, 0.1014], ["C", "2a", 0.051, 0.6069, 0.8251], ["C", "2a", 0.0817, 0.5594, 0.2881], ["C", "2a", 0.1349, 0.5464, 0.1459], ["C", "2a", 0.1242, 0.2696, 0.5541], ["C", "2a", 0.1556, 0, 0.8529], ["C", "2a", 0.2158, 0.0396, 0.5916], ["C", "2a", 0.2203, 0.1567, 0.51], ["C", "2a", 0.3251, 0.9348, 0.5578], ["C", "2a", 0.335, 0.1666, 0.3906], ["C", "2a", 0.4401, 0.9468, 0.4402], ["C", "2a", 0.4453, 0.0621, 0.357], ["H", "2a", 0.0467, 0.4056, 0.867], ["H", "2a", 0.1666, 0.9829, 0.1374], ["H", "2a", 0.155, 0.5843, 0.39], ["H", "2a", 0.2637, 0.5598, 0.0976], ["H", "2a", 0.2912, 0.9754, 0.8886], ["H", "2a", 0.3154, 0.8449, 0.6215], ["H", "2a", 0.3378, 0.2565, 0.3263], ["H", "2a", 0.5237, 0.8648, 0.4102], ["H", "2a", 0.4659, 0.5703, 0.7348], ["P", "2a", 0.4352, 0.2834, 0.9569], ["N", "2a", 0.0154, 0.0095, 0.9393], ["N", "2a", 0.1116, 0.6963, 0.7666], ["N", "2a", 0.0547, 0.3649, 0.5917], ["N", "2a", 0.1001, 0.0302, 0.7137], ["F", "2a", 0.2333, 0.2429, 0.0019], ["F", "2a", 0.364, 0.8253, 0.0869], ["F", "2a", 0.3556, 0.4167, 0.8838], ["F", "2a", 0.4892, 0.6489, 0.9711], ["F", "2a", 0.4068, 0.2101, 0.7977], ["F", "2a", 0.4657, 0.3572, 0.1163]], "relaxed_in": "r²SCAN+rVV10", "starting_structure": "a measured one from the Crystallography Open Database"}, "values": {"mean_charges_e": {"C": 0.4, "H": 0.15, "P": 4.0, "N": -1.3, "F": -0.83}, "charges_of_unlike_sites_e": {"C1": 0.44, "C2": 1.01, "C3": 0.39, "C4": 0.41, "C5": 0.94, "C6": 1.13, "C7": 0.38, "C8": 0.12, "C9": 0.03, "C10": -0.01, "C11": -0.02, "C12": -0.01, "H1": 0.18, "H2": 0.16, "H3": 0.16, "H4": 0.2, "H5": 0.24, "H6": 0.12, "H7": 0.11, "H8": 0.09, "H9": 0.14, "N1": -1.31, "N2": -1.26, "N3": -1.27, "N4": -1.37}, "mean_basin_volumes_Å3": {"C": 10.1, "H": 5.5, "P": 2.1, "N": 17.1, "F": 14.2}}, "ground_state": {"method": "r²SCAN+rVV10", "program": "our DFT code", "energy_above_hull_meV_per_atom": 252, "magnetic_order": "none"}, "notes_on_the_results": {"notes": ["The basins leave out 4% of the cell, where the density is under 0.001 electrons per bohr³.", "The remaining notes are on the crystal's structure and ground state.", "The crystal's relaxation moved far from the starting structure.", "Its volume ends 6% smaller than in the measured structure from which it began. The calculation leaves out thermal and zero-point expansion."]}, "run_times": {"this_property": ["Our DFT code, r²SCAN+rVV10 single point with Bader charges (64 atoms, 60 k-points): 49 s on 16 vCPUs (AMD EPYC)."]}}